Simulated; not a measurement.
{"formula": "Rh2TaIn", "space_group": "Pmmm", "property": "orbital make-up of the electronic states", "method": {"name": "r²SCAN, with Löwdin's projections of the states", "program": "our DFT code", "known_error": "In our tests on 61 crystals, our DFT code and VASP agreed within 0.05 eV on a centre and 1 point on a share nine times in ten, but another choice of orbitals often changes a share by 10 to 60% of itself, and typically moves a centre by 0.1 eV, or by 0.3 for an early metal's d and 0.7 for a metal's p."}, "notes": ["Our DFT code projects the states on free atoms' orbitals, made orthogonal by Löwdin's method, and our own script averages over energy, so counts and shares are approximate.", "A shell's centre is the mean energy of the middle 80% of its filled states, over all its element's atoms, and its marks are the means around their 10% and 90% points. Its count includes its share of the bonds, so a formally empty shell has one too.", "Energies are from the Fermi level, and states are counted down to −12 eV, or −17 for Ta 5d, In 5s and In 5p. A shell may have gaps between its marks, so its centre is a mean and needn't be a level. Weight in a distant band can pull a mark far out, and the centre too.", "Densities of states are of both spins, and are converged to about 5%, except beside narrow peaks and in dips. Those at the Fermi level are averaged over about 0.1 eV, so beside a steep edge they take in its tail.", "The rest of the states lies in shells that aren't named, such as most elements' outer s, or in no orbital, as between the atoms. Most metals' empty p shells aren't projected on, so their neighbours' counts and shares take in part of that weight.", "These states are calculated without spin–orbit coupling, which would split In 5p and Ta 5d."], "structure": {"cell": {"a": 2.948, "b": 3.617, "c": 6.068}, "sites": [["Rh", "2q", 0, 0, 0.2359], ["Ta", "1f", 0.5, 0.5, 0], ["In", "1h", 0.5, 0.5, 0.5]], "relaxed_in": "r²SCAN", "starting_structure": "a calculated one from the Alexandria database"}, "values": {"filled_shells": {"Rh 4d": {"electrons_per_atom": 8.3, "centre_eV": -3.14, "lower_mark_eV": -5.0, "upper_mark_eV": -1.5}, "Ta 5d": {"electrons_per_atom": 3.7, "centre_eV": -3.25, "lower_mark_eV": -5.4, "upper_mark_eV": -0.4}, "In 5s": {"electrons_per_atom": 1.0, "centre_eV": -7.0, "lower_mark_eV": -9.3, "upper_mark_eV": -2.5}, "In 5p": {"electrons_per_atom": 2.2, "centre_eV": -4.06, "lower_mark_eV": -7.5, "upper_mark_eV": -1.0}}, "states_at_the_fermi_level_per_eV_per_atom": 0.61, "mean_states_per_eV_per_atom_in_ranges_from_the_fermi_level": {"−1.5 to 0 eV": 0.48, "−0.3 to 0 eV": 0.57, "0 to 0.3 eV": 0.64, "0 to 1.5 eV": 0.67}, "shares_at_the_fermi_level_percent": {"Rh 4d": 45, "Ta 5d": 38, "In 5p": 11, "In 5s": 1, "the rest": 6}, "states_at_the_fermi_level_per_eV_per_atom_of_its_element": {"Rh 4d": 0.55, "Ta 5d": 0.93, "In 5s": 0.02, "In 5p": 0.26}}, "ground_state": {"method": "r²SCAN", "program": "our DFT code", "energy_above_hull_meV_per_atom": 15, "magnetic_order": "none"}, "notes_on_the_results": {"notes": ["Within 1.5 eV of the Fermi level the density of states, per eV and atom and averaged over about 0.1 eV, is highest (0.84) at the lower end of that range. Within 1.5 eV of the Fermi level it is lowest (0.37) at −0.85 eV."]}, "run_times": {"this_property": ["Our DFT code, r²SCAN single point with density of states (4 atoms, 720 k-points, 4,356-point k-mesh for the density of states): 46 s on 4 vCPUs (Intel Xeon)."]}}